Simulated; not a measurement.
{"formula": "La2RhIrGa4", "space_group": "Amm2", "property": "Bader charges", "method": {"name": "r²SCAN, with Bader's analysis of the density", "program": "our DFT code", "known_error": "In our tests on over 100 crystals, our DFT code's and VASP's mean charges of an element differed by 0.01 e in the median, and by about 0.3 e at most, in perchlorates, where our DFT code's match a calculation with all the electrons."}, "notes": ["A Bader charge is not an oxidation state: in a salt it's usually smaller, and in an alloy it also counts how the atoms share the space.", "Our own script averages the atoms' charges, and gives any maximum of the density on a bond between two like atoms of a non-metal or metalloid to those atoms.", "Electrons between the atoms, as in an electride, count as an atom's unless the density has a maximum there.", "The values leave out spin–orbit coupling."], "structure": {"cell": {"a": 7.283, "b": 4.229, "c": 10.521}, "sites": [["La", "2a", 0, 0, 0], ["La", "2b", 0.5, 0, 0.1254], ["Rh", "2a", 0, 0, 0.271], ["Ir", "2b", 0.5, 0, 0.8496], ["Ga", "4c", 0.1944, 0, 0.7217], ["Ga", "4c", 0.3043, 0, 0.4016]], "relaxed_in": "r²SCAN", "starting_structure": "a calculated one from the Open Quantum Materials Database"}, "values": {"mean_charges_e": {"La": 1.45, "Rh": -1.22, "Ir": -1.57, "Ga": -0.03}, "mean_basin_volumes_Å3": {"La": 22.1, "Rh": 21.3, "Ir": 24.0, "Ga": 18.1}}, "ground_state": {"method": "r²SCAN", "program": "our DFT code", "energy_above_hull_meV_per_atom": 52, "magnetic_order": "none"}, "run_times": {"this_property": ["Our DFT code, r²SCAN single point with Bader charges (8 atoms, 540 k-points): 46 s on 4 vCPUs (AMD EPYC)."]}}